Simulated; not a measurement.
{"fragment": "Al(C2H5)2F", "formula": "AlC4H10F", "face": "CoAl(110)", "about": "Part of a network of reactions for the thermal atomic layer deposition of CoAl on itself. The slab was cut from the crystal at rev-vdW-DF2's lattice (a = 2.839 Å), and is 6.2 Å thick, with its lowest 50% of atoms held and Al and Co outermost. It's the face that NiAl and RhAl have lowest in rev-vdW-DF2, and its surface energy is 5% above that of CoAl's own lowest, (210), at the middle of the film's range of chemical potentials. In rev-vdW-DF2's tests of this slab with Cl, CO and an adatom, a finer k-mesh than the energies' moved an energy of adsorption by up to 0.02 eV (0.8%), a wider cell (where the site was the same) by 0.006 eV (0.3%), and more held layers by 0.04 eV (1.9%), where the percentages are of those energies' mean size. The clean slab has no moment in rev-vdW-DF2, but r²SCAN+rVV10 has a magnetic state that is 41 meV an atom lower, which isn't used.", "method": "Plane-wave PAW DFT. rev-vdW-DF2 made the structures and vibrations, from starts that learned potentials proposed, and r²SCAN+rVV10, optB88-vdW and RPBE are single points on those structures. optB88-vdW is close kin to rev-vdW-DF2, so their agreement shows little, and RPBE has no dispersion, so it binds large fragments too weakly. A star marks what is adsorbed. Each fragment is alone in its cell on a clean face, where a film that grows is crowded and rough. Energies are electronic, with no zero-point energy unless they say so. The slab is Al32Co32, with its lowest 32 atoms held, in a cell of 0.91 nm² by 25 Å, with a dipole correction. Its k-mesh is 2×2 shifted for structures and 3×3 shifted for energies, which are extrapolated from a Gaussian smearing of 0.2 eV. Each energy had a search for lower electronic states. rev-vdW-DF2's also tested for a magnet, and the other methods have spin only where it found one. Free molecules and solids were relaxed in rev-vdW-DF2 too, in cells and meshes of their own, and each method has one cutoff for them and the slab. Atoms count as bonded within 1.22 times the sum of their covalent radii plus 0.1 Å, and hollows of different stacking aren't told apart. Wavenumbers are with the slab held still, so by the reduced mass the stretch of a bond to one of its atoms is too low, by up to about half where that atom is much the lighter.", "search": "The learned potential PET-MAD relaxed 112 starts, which were made by docking it at random sites. It then tried 96 changes to the lowest. Another learned potential relaxed 144 more starts. DFT relaxed 5 of the proposed structures.", "known_errors": ["Against 9 binding energies of H, O and small molecules on Ru, Rh and Ir, derived from measurements, the mean absolute error was 0.33 eV (29% of the mean size) in rev-vdW-DF2, 0.49 (43%) in r²SCAN+rVV10, 0.33 (29%) in optB88-vdW and 0.29 (25%) in RPBE. In rev-vdW-DF2, all of them were too strong. RPBE's error is mostly that of NH₃ and two alkanes, which it binds too weakly or not at all. In rev-vdW-DF2, 7 differences between them of over 0.2 eV (0.61 on average) were 25% off, and 100% had the right sign. So rev-vdW-DF2 missed our pass mark (0.2 eV and 25%, with differences under 50% off and 85% right in sign). Trends between faces are barely tested. No measured case had a halogen, a precursor or a large ligand, or was on Mo or a compound.", "In all 26 whole reactions that were checked against tabulated enthalpies (of metal halides, carbonyls and RuO₄), all four methods put the way from the gaseous precursor to the film too far uphill, by a mean 1.6 to 1.9 eV a molecule (47% to 57% of the mean size). Their spread doesn't show this error, and how it's shared among the steps is unknown.", "A random 75 early fragments were searched again, about three times as hard and from another seed. In rev-vdW-DF2 that found a state over 0.1 eV lower (3% of a mean formation energy) in 6 of them, by at most 0.8 eV. The larger ones among them had had about 50 to 65 starts on PET-MAD, where later ones have 112."], "first_starts_that_became_something_else_on_PET-MAD": {"Al(C2H5)F* + C2H5*": 3}, "adsorption_energy_eV": {"reaction": "Al(C2H5)2F(g) → Al(C2H5)2F*", "rev-vdW-DF2": -1.81, "r²SCAN+rVV10": -2.1, "optB88-vdW": -1.8, "RPBE": -0.54, "range": "1.56 eV, 100% of their mean size (0.30 eV without RPBE)", "signs": "agree"}, "formation_energy_eV": {"reaction": "Al(solid) + 4 CH4(g) + HF(g) → Al(C2H5)2F* + 3.5 H2(g)", "rev-vdW-DF2": -0.3, "r²SCAN+rVV10": -0.28, "optB88-vdW": -0.53, "RPBE": 1.4, "range": "1.93 eV, 308% of their mean size (0.25 eV without RPBE)", "signs": "differ, but only by RPBE's"}, "desorption": {"about": "Whole, by detailed balance with an ideal gas, assuming that every collision sticks with no barrier, on 15 sites a nm². It may react sooner. The adsorbate's atoms vibrate harmonically on a rigid slab, with imaginary modes and those under 50 cm⁻¹ raised to that, which understates the entropy of what is loosely bound.", "°C": [200, 300, 400], "rev-vdW-DF2_zero_point_change_on_adsorbing_eV": 0.01, "free_energy_of_adsorption_at_10_Pa_eV": {"rev-vdW-DF2": [-0.33, -0.03, 0.26], "r²SCAN+rVV10": [-0.62, -0.32, -0.03], "optB88-vdW": [-0.32, -0.02, 0.28]}, "log10_rate_constant_per_s": {"rev-vdW-DF2": [0.3, 3.6, 5.8], "r²SCAN+rVV10": [-2.8, 1.0, 3.6], "optB88-vdW": [0.5, 3.7, 5.9], "range": [3.3, 2.7, 2.3]}, "unbound_at_this_structure_or_too_weakly_bound_for_a_rate_in": ["RPBE"]}, "in_rev-vdW-DF2": {"bonded": "Al to 2 Al and 2 Co; C to 1 Co; F to 1 Al", "bonds_to_the_slab_Å": {"Al1–Co(s)": [2.42, 2.5], "Al1–Al(s)": [2.69, 2.95], "C2–Co(s)": [2.17], "F16–Al(s)": [1.93]}, "own_bonds_Å": {"Al1–C2": 2.25, "C2–C5": 1.54, "Al1–C9": 1.98, "C9–C12": 1.54, "Al1–F16": 1.84}, "bader_charge_e": -0.07, "bader_charges_e": {"Al1": 2.08, "C2": -0.47, "C5": 0.01, "C9": -0.64, "C12": 0.03, "F16": -0.95}, "work_function_eV": {"clean": 5.0, "with_it": 4.64}, "d_band_centre_of_the_bonded_atoms_when_clean_eV": -0.72, "largest_move_of_a_slab_atom_Å": 0.27, "wavenumbers_cm-1": "42 60 85 98 103 149 157 175 199 202 221 238 260 275 323 368 475 532 606 615 882 905 935 950 972 979 1159 1164 1183 1215 1362 1371 1390 1407 1419 1434 1445 1450 2809 2873 2903 2909 2914 2951 2956 2970 2980 2981", "poses_and_their_eV_above_it_on_the_structures_mesh": [["Al to 2 Al and 2 Co; C to 1 Co; F to 1 Al", 0.0], ["Al to 2 Al and 2 Co; C to 1 Co; F to 1 Al", 0.03], ["Al to 2 Al and 2 Co; C to 1 Co; H to 1 Co; F to 1 Al", 0.04]], "structure_Å": "Al1 0.00 0.00 1.92; C2 -1.04 -1.98 2.17; H3 -1.97 -2.57 2.05; H4 -1.41 -1.21 2.88; C5 -0.02 -2.87 2.90; H6 1.01 -2.47 2.88; H7 0.04 -3.87 2.45; H8 -0.31 -3.00 3.96; C9 1.04 0.25 3.57; H10 1.99 -0.31 3.51; H11 0.48 -0.19 4.41; C12 1.33 1.74 3.86; H13 0.40 2.32 3.95; H14 1.92 2.20 3.05; H15 1.90 1.87 4.79; F16 -1.55 0.98 2.04; Al(s) -1.75 0.97 0.12; Al(s) 1.65 -1.43 -0.07; Co(s) -0.83 -1.46 0.07; Co(s) 0.79 0.89 -0.20"}, "doubts": ["Some of these results are doubtful; see the notes after them."], "notes_on_the_results": {"doubts": ["In DFT 1 of its 5 starts didn't stay whole, and the lowest of those became Al(C2H5)F* + C2H5*, so this minimum may be a high and short-lived one, whose energy is no guide to how strongly the face binds it."]}, "run_times": ["a search for a fragment's poses with the learned potential PET-MAD (80 atoms): 555 s on 16 vCPUs (AMD EPYC).", "relaxations with a learned potential, and not DFT (80 atoms): 29 s on one shared H100.", "rev-vdW-DF2 relaxation of a slab, 6 runs (64 to 80 atoms): 17 to 101 s each on 16 vCPUs (AMD EPYC).", "rev-vdW-DF2 single point on a slab, with a search for lower electronic states, 3 runs (64 to 80 atoms): 11 to 499 s each on 16 vCPUs (AMD EPYC, Intel Xeon).", "r²SCAN+rVV10 single point on a slab, with a search for lower electronic states, 2 runs (64 to 80 atoms): 66 to 106 s each on 16 vCPUs (AMD EPYC).", "optB88-vdW single point on a slab, with a search for lower electronic states, 2 runs (64 to 80 atoms): 23 to 127 s each on 16 vCPUs (AMD EPYC, Intel Xeon).", "RPBE single point on a slab, with a search for lower electronic states, 2 runs (64 to 80 atoms): 18 to 76 s each on 16 vCPUs (AMD EPYC, Intel Xeon).", "rev-vdW-DF2 force constants of an adsorbate by finite differences in the DFT code, 3 runs (80 atoms): 499 to 1,020 s each on 16 vCPUs (AMD EPYC, Intel Xeon)."]}